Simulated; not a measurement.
{"formula": "Cs3AgHg2F9", "space_group": "P-3m1", "property": "magnetic ground state among collinear orders", "method": {"name": "r²SCAN", "program": "dft", "known_error": "On oxides and halides that come out as metals without a U in our tests, it told rightly whether a magnet has a net moment or is an antiferromagnet in 25 of 44, and gave moments to 32 of 38 that have no magnetic order. Its competing phases and elements may have used any of our builds. Put on one zero, their energies agreed within 0.13 meV per atom in nine of ten, but about one magnetic run in fifty ended in another state."}, "notes": ["The moments are spins alone, and a site's is that within a sphere whose radius is about 0.4 of its atom's shortest bond.", "A label such as F2 counts that element's sites, in the structure's order.", "The values with spin–orbit coupling rest on a further run, with no atom moved and the spins started along c. All the others leave it out.", "Without a U, r²SCAN can turn an insulating oxide or halide with moments into a metal.", "r²SCAN can give a metal moments that are too large, or that the real one lacks, and can choose the wrong order."], "caution": "Some of these results are doubtful; see the notes after them.", "values": {"magnetic_order": "antiferromagnetic", "kind_of_order_is_decided_in_this_method": false, "net_moment_μB_per_formula_unit": 0.0, "site_moments_μB": {"Ag": [0.47, -0.47], "Hg": [0.03, -0.03], "F2": [0.07, -0.07]}, "with_spin_orbit": {"sizes_of_spin_moments_μB": {"Ag": 0.46}}, "without_it_on_the_same_k_points": {"sizes_of_spin_moments_μB": {"Ag": 0.47}}, "list_of_orders": [{"order": "parallel spins", "energy_meV_per_magnetic_atom": 0}, {"order": "the ground state's order (spins opposed in none of the Ag–Ag pairs at 6.41 Å and all at 7.85 Å)", "energy_meV_per_magnetic_atom": 4.7}, {"order": "spins opposed in 1/3 of the Ag–Ag pairs at 6.41 Å and none at 7.85 Å", "energy_meV_per_magnetic_atom": 18.5}, {"order": "spins opposed in 2/3 of the Ag–Ag pairs at 6.41 Å and none at 7.85 Å", "energy_meV_per_magnetic_atom": 52}]}, "structure": {"cell": {"a": 6.407, "c": 7.855}, "sites": [["Cs", "1a", 0, 0, 0], ["Cs", "2d", "1/3", "2/3", 0.3351], ["Ag", "1b", 0, 0, 0.5], ["Hg", "2d", "1/3", "2/3", 0.8281], ["F", "3e", 0.5, 0, 0], ["F", "6i", 0.1646, 0.8354, 0.6634]], "relaxed_in": "r²SCAN", "starting_structure": "a calculated one from the Alexandria database"}, "ground_state": {"method": "r²SCAN", "program": "dft", "energy_above_hull_meV_per_atom": 16}, "notes_on_the_results": {"notes": ["By their coarse meshes of k-points, the list's energies can be several meV off.", "The magnetic order is undecided, since the lowest states are too close to rank with confidence. One of them has a net moment of 1.0 μB per formula unit, and the values are for another. Spins are parallel out to 6.41 Å, and opposed in all of the Ag–Ag pairs at 7.85 Å and in all at 10.14 Å. The spins form alternating (001) layers, 7.9 Å apart. With its spins parallel, the net moment is 1.00 μB per formula unit, which counts the spin outside the spheres too.", "This is the lowest state found from six collinear starts. The list's distances and energies, per Ag, are from rougher runs with fewer k-points, on the structure relaxed from parallel spins. With the full k-points, and relaxed only where that promised a gain, this state lies 1.6 meV per Ag below parallel spins. Relaxing this order promised next to no gain, so its structure is the one to which the parallel start relaxed. The list leaves out further states, from +53 up.", "The Ag ions lie on a symmetry axis and, by a rough count from the net moment, may have their d level partly filled, and no run started from a Jahn–Teller distortion that alternates from ion to ion. So r²SCAN could have missed a gap that needs such a distortion, or an order of the orbitals or charges.", "The ground state's Fermi level lies about 0.2 eV below a gap of about 1.2 eV, with 2 holes between them for every 30 atoms."]}}